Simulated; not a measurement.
{"formula": "ZnAlAsSe", "space_group": "R3m", "property": "vacancy", "of": {"defect": "Se vacancy", "charge": 0}, "method": {"name": "r²SCAN supercell, relaxed in a fixed cell", "program": "dft", "known_error": "In 25 pure metals the vacancy's energy was 0.3 eV from the measured one on average and up to 1.1 eV off, and five vacancies other than O's in compounds with a gap were 0.2 to 1.1 eV too low; no alloy or metallic compound was checked, and of magnetic compounds only two oxides, whose O vacancies were 0.3 and 0.9 eV too high."}, "notes": ["It is in a supercell of 64 atoms that repeats every 11.3 Å.", "In the compound the chemical potential of Se is at most its element's, and wherever it is lower, the vacancy costs less by as much.", "Only the neutral defect was calculated, though in a crystal with a gap a charged one may cost less.", "The remaining notes are on the crystal's structure and ground state.", "The gap in r²SCAN is typically 20 to 30% too narrow, by our tests."], "structure": {"cell": {"a": 4.011, "c": 19.629}, "sites": [["Zn", "3a", 0, 0, 0], ["Al", "3a", 0, 0, 0.496], ["As", "3a", 0, 0, 0.1234], ["Se", "3a", 0, 0, 0.6205]], "relaxed_in": "r²SCAN", "starting_structure": "a calculated one, made by putting other elements into a structure from the Materials Project or the Crystallography Open Database and relaxing it with the learned potential PET-OMat"}, "values": {"formation_energy_with_its_atom_put_in_its_element_eV": 4.06, "the_same_with_no_atom_moved_eV": 4.56, "element_as": "trigonal Se (space group P3_121)", "change_of_net_moment_muB": 0.0}, "ground_state": {"method": "r²SCAN", "program": "dft", "energy_above_hull_meV_per_atom": 1, "magnetic_order": "none"}, "notes_on_the_results": {"notes": ["Relaxing moves the nearest atoms: 1 Al by 0.44 Å inwards; 3 Zn by between 0.81 Å inwards and 0.35 Å outwards. The only distance that shortens by 0.4 Å or more, to under 3.6 Å, is Al–Zn, from 4.07 to 2.79 Å.", "The crystal's gap in r²SCAN is 2.00 eV, and the vacancy leaves no level deep in it, and no free electrons or holes. Its filled levels lie in the valence band or near it, so any electrons that it frees lie that low, which doesn't rule out a deep donor.", "A learned potential (PET-OMat) gave DFT its first guess. It also pushed the atoms around this vacancy to look for other minima, and the lowest that it reached in that way led DFT to the form that counts. Such a search can miss a still lower one. Also relaxed: the same site from its first guess, 0.16 eV higher (its largest move is Zn's 0.47 Å and its shortest new contact is Zn–Zn at 3.22 Å)."]}, "run_times": {"this_property": ["The learned potential PET-OMat, relaxations of a supercell with a vacancy (63 atoms, 1 defect position): 40 s on 16 vCPUs (AMD EPYC).", "r²SCAN relaxation in a fixed cell, 4 runs (4 k-points): from 16 s (63 atoms, 4 steps) to 30 s (63 atoms, 7 steps) on 16 vCPUs (AMD EPYC), summing to 93 s.", "r²SCAN single point, 8 runs (63 atoms): from 16 s (4 k-points, spin-polarised) to 58 s (3×3×3 k-mesh) on 16 vCPUs (AMD EPYC), summing to 3.4 min.", "r²SCAN single point, 3 runs: from 8 s (4 atoms, 432 k-points) to 29 s (63 atoms, 4 k-points) on 4 vCPUs (AMD EPYC), summing to 51 s.", "Together these used 94 vCPU-minutes.", "Its runs, timed or not, include those on the perfect crystal, but not any shared ones behind its element's energy."]}}